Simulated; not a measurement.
{"formula": "Sr2NiPt3Al4", "space_group": "P-4m2", "property": "optical response and colour of a metal", "method": {"name": "r²SCAN", "program": "dft", "known_error": "In our tests on 21 metals, its reflectance near 633 nm missed the measured one by 4 percentage points in the median, but by 19 to 28 in copper, TiN and AuAl₂, and in an earlier test by 38 in VN."}, "notes": ["The spectrum is that of independent particles, without local fields or spin–orbit coupling. The free electrons' damping isn't calculated, but taken as 0.1 eV. The transitions between bands are smeared by 0.1 eV, and their lifetimes, which would smooth peaks and dips, are left out.", "A reflectance is a flat surface's at normal incidence, and the colour is that of its mirror reflection in daylight. They and ε are means over polarisations. The film is free-standing and has that mean ε, and the sunlight is AM1.5G. The sphere is far smaller than the wavelength, and a value for a range is a mean over photon energy.", "The lowest plasmon is taken as the first energy at which ε₁ rises through zero with an ε₂ under 2, or under 5 if that zero is sharp. The strongest peak of energy loss can lie far higher. Over 8 eV ε₁ often grazes zero, so the plasmon can be many eV wide, and another zero could have counted. Its energy hasn't been tested against measurement."], "structure": {"cell": {"a": 4.36, "c": 10.163}, "sites": [["Sr", "2g", 0, 0.5, 0.2412], ["Ni", "1a", 0, 0, 0], ["Pt", "1b", 0.5, 0.5, 0], ["Pt", "2g", 0, 0.5, 0.6318], ["Al", "1c", 0.5, 0.5, 0.5], ["Al", "1d", 0, 0, 0.5], ["Al", "2g", 0, 0.5, 0.8855]], "relaxed_in": "r²SCAN", "starting_structure": "a calculated one from the Alexandria database"}, "values": {"unscreened_plasma_energy_of_free_electrons_eV": 4.62, "least_unscreened_plasma_energy_over_polarisations_eV": 3.49, "polarisation_of_plasmon_and_onset": "across c", "lowest_plasmon_eV": 13.71, "interband_onset_eV": null, "reflectance_percent": {"450 nm": 60, "550 nm": 65, "633 nm": 65, "650 nm": 64}, "permittivity_at_633_nm": {"ε1": -9.7, "ε2": 17}, "interband_ε2": {"0.5 eV": 84, "0.75 eV": 50, "1 eV": 37, "1.25 eV": 27, "1.5 eV": 20, "2 eV": 16, "3 eV": 5.6, "5 eV": 4.6}, "plasmonic_quality_−ε1/ε2_at_633_nm": 0.58, "colour_CIELAB": {"L*": 84, "a*": -1, "b*": 5, "C*": 5}, "sunlight_absorbed_by_an_opaque_piece_percent": 32, "daylight_through_a_10_nm_film_percent": 31, "width_of_hyperbolic_range_eV": 0.0, "absorption_of_a_small_sphere_in_water_um2_per_um3": {"400 to 700 nm": 28, "700 to 1350 nm": 5.1}, "mean_interband_ε2_from_800_to_2500_nm": 41}, "ground_state": {"method": "r²SCAN", "program": "dft", "energy_above_hull_meV_per_atom": 52, "magnetic_order": "none"}, "notes_on_the_results": {"notes": ["The free electrons' plasma energy is 4.62 eV (5.1 across c and 3.5 along c). The plasmon is given for light polarised across c, where the crystal conducts best. That polarisation's ε₁ first rises through zero at 4.75 eV, but with an ε₂ of 4.1 that is too damped to count as a plasmon. With such a loss a zero counts only if its width is under a fifth of its energy, and this one's width is more than that energy. The lowest zero that is sharp, or has little loss, is the plasmon at 13.71 eV.", "Up to 8 eV, the mean ε₂ of the transitions between bands has local peaks of 6.8 at 3.6 eV and 5.4 at 5.4 eV. For light polarised across c, the ε₂ of the transitions between bands is already over 1 at 0.3 eV, the lowest energy that is looked at, so no onset is given. A clear window, in which it stays under 1 just above the plasmon, is looked for only where the plasmon lies under 5 eV.", "At 633 nm, by axis, ε is −7.3 + 18i across c and −15 + 14i along c. Depending on the polarisation, it reflects 61% across c and 73% along c, a contrast of 12 points.", "Between 0.5 and 5 eV, a small sphere of it in water absorbs with its most prominent peak at 3.14 eV, where its cross-section for each volume is 65 μm² per μm³ and ε is −2.2 + 4.0i for the polarisation that absorbs most. The sphere's plasmon needs ε₁ near −3.5 and a small ε₂.", "From 6.16 eV to 7.19 eV, ε₁ is negative for one polarisation and positive for another, and that is the widest of several such stretches. But to count as hyperbolic it has to be larger in size than ε₂ in both, and no such range is 0.05 eV wide. Within that stretch it comes nearest at 6.60 eV, where ε is 0.35 + 3.9i across c and −0.47 + 3.8i along c."]}, "run_times": {"this_property": ["r²SCAN single point with independent-particle optics (10 atoms, 294 k-points, 147-point k-mesh for the optics, 144 bands, k·p interpolation between the k-points): 1.8 min on 4 vCPUs (AMD EPYC)."]}}